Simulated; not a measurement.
{"formula": "Cu2ScInO4", "space_group": "P-3m1", "property": "band gap", "method": {"name": "HSE06, without phonons or spin–orbit coupling, but for the values that name the coupling", "program": "dft", "known_error": "In our tests on 80 compounds of Cu or Ag, HSE06 missed the measured gap by 0.35 eV on average, and was usually too narrow."}, "notes": ["The remaining notes are on the crystal's structure and ground state.", "r²SCAN binds monovalent Cu in oxides too weakly against divalent Cu and the metal, by about 0.1 eV for each Cu atom in our test against measurement. So it makes Cu₂O unstable against CuO and Cu, though the real one is stable."], "values": {"band_gap_eV": 2.11, "gap_type": "indirect", "valence_top_at": "H", "conduction_bottom_at": "Γ", "least_direct_gap_eV": 3.1, "least_direct_gap_at": "Γ", "band_gap_with_spin_orbit_eV": 2.11}, "structure": {"cell": {"a": 3.26, "c": 11.46}, "sites": [["Cu", "2d", "1/3", "2/3", 0.2455], ["Sc", "1a", 0, 0, 0], ["In", "1b", 0, 0, 0.5], ["O", "2d", "1/3", "2/3", 0.0871], ["O", "2d", "1/3", "2/3", 0.4056]], "relaxed_in": "r²SCAN", "starting_structure": "a calculated one from the Open Quantum Materials Database"}, "ground_state": {"method": "r²SCAN", "program": "dft", "energy_above_hull_meV_per_atom": 19, "band_gap_eV": 1.05, "magnetic_order": "none"}, "notes_on_the_results": {"notes": ["Spin–orbit coupling doesn't change the gap in r²SCAN on this structure, and so is taken not to change HSE06's."]}, "run_times": {"this_property": ["HSE06 single point with band energies (8 atoms, 192 k-points, bands at 6 k-points): 23 s on 16 vCPUs (AMD EPYC).", "r²SCAN+SOC single point with band energies (8 atoms, 98 k-points, with a search for the band edges over many further k-points): 8 s on 16 vCPUs (AMD EPYC).", "Together these used 8.3 vCPU-minutes.", "Of these, the runs added for a study of the band edges with spin–orbit coupling (methods run: r²SCAN+SOC) used 2.1 vCPU-minutes.", "A calculation may also rest on runs that weren't added for it."]}}